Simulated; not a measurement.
{"formula": "Nb3Fe", "space_group": "P2_1/m", "property": "Bader charges", "method": {"name": "r²SCAN, with Bader's analysis of the density", "program": "our DFT code", "known_error": "In our tests on over 100 crystals, our DFT code's and VASP's mean charges of an element differed by 0.01 e in the median, and by about 0.3 e at most, in perchlorates, where our DFT code's match a calculation with all the electrons."}, "notes": ["Sites are numbered by element in the order of the structure's list, and are given only where an element's atoms differ by 0.05 e or more.", "A Bader charge is not an oxidation state: in a salt it's usually smaller, and in an alloy it also counts how the atoms share the space.", "Our own script averages the atoms' charges, and gives any maximum of the density on a bond between two like atoms of a non-metal or metalloid to those atoms.", "Electrons between the atoms, as in an electride, count as an atom's unless the density has a maximum there.", "The remaining notes are on the crystal's structure and ground state.", "r²SCAN puts the magnetic metals Cr, Fe and Co too low in energy beside many of their compounds, so one that has been made can seem unstable, most of all where that element is among its competing phases.", "r²SCAN can give a metal moments that are too large, or that the real one lacks, and can choose the wrong order."], "caution": "The crystal's structure or ground state is in some doubt; see the notes after the results.", "structure": {"cell": {"a": 3.045, "b": 8.611, "c": 5.176, "beta": 102.73}, "sites": [["Nb", "2e", 0.0814, 0.25, 0.1667], ["Nb", "4f", 0.3325, 0.0476, 0.7365], ["Fe", "2e", 0.7708, 0.25, 0.5662]], "relaxed_in": "r²SCAN", "starting_structure": "a calculated one from the Alexandria database"}, "values": {"mean_charges_e": {"Nb": 0.41, "Fe": -1.24}, "charges_of_unlike_sites_e": {"Nb1": 0.47, "Nb2": 0.38}, "mean_basin_volumes_Å3": {"Nb": 16.9, "Fe": 15.4}}, "ground_state": {"method": "r²SCAN", "program": "our DFT code", "energy_above_hull_meV_per_atom": 148, "magnetic_order": "ferromagnetic", "kind_of_order_is_decided_in_this_method": false}, "notes_on_the_results": {"notes": ["The remaining notes are on the crystal's structure and ground state.", "Another structure of this formula, one built by analogy with a form of Nb₃Os, in space group Pm-3n, lies 105 meV per atom below the crystal.", "The magnetic order is undecided, since the lowest states are too close to rank with confidence."]}, "run_times": {"this_property": ["Our DFT code, r²SCAN single point with Bader charges (8 atoms, 720 k-points, spin-polarised): 1.9 min on 16 vCPUs (Intel Xeon)."]}}